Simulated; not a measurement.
{"formula": "ZnGeAs2", "space_group": "I-42d", "property": "point defect", "of": {"defect": "As on Zn's site"}, "method": {"name": "DD-RSH-CAM supercell at one k-point, with the atoms held where r²SCAN left them after a search in PBEsol, and corrected for its size", "program": "VASP 6.6.1, with our DFT code for the band gap and the permittivities, and pydefect 0.10.1 for the correction", "known_error": "This sort of defect wasn't checked systematically, but donors' levels deeper than 0.1 eV were 0.4 eV from measured ones on average, and anion vacancies' 0.2 eV."}, "notes": ["Charges from +3 to −3 were calculated, in a supercell of 48 atoms whose images lie 10.6 Å apart. There, at one k-point, VASP relaxed 22 defect structures with PBEsol, and then, with r²SCAN, the best at each charge that the defect held. A relaxation stops, often at its first step in the second functional, once it is predicted to gain under 4 meV more in the first or 8 meV in the second, and that gain is counted. One that runs out of steps may have up to 50 meV left. The size correction (after Kumagai and Oba) uses a static permittivity of 15.0 to 15.5 by axis.", "Only the nearest neighbours are listed, so longer bonds may be left out."], "caution": "Some of these results are doubtful; see the notes after them.", "values": {"host_band_gap_eV": 1.17, "stable_charges": [2, 1, -1], "further_charges_may_be_stable": true, "transition_levels": [{"charges": "+2/+1", "above_valence_band_eV": 0.22, "below_conduction_band_eV": 0.96}, {"charges": "+1/-1", "above_valence_band_eV": 1.06, "below_conduction_band_eV": 0.11}]}, "structure": {"cell": {"a": 5.672, "c": 11.203}, "sites": [["Zn", "4a", 0, 0, 0], ["Ge", "4b", 0, 0, 0.5], ["As", "8d", 0.2509, 0.25, 0.125]], "relaxed_in": "r²SCAN", "starting_structure": "a measured one from the Crystallography Open Database"}, "ground_state": {"method": "r²SCAN", "program": "our DFT code", "energy_above_hull_meV_per_atom": 0, "magnetic_order": "none"}, "notes_on_the_results": {"notes": ["VASP then ran DD-RSH-CAM on six of the defect's structures and on the perfect cell, with the atoms held. Those are the states that were stable in r²SCAN or might become so, and the hybrid hasn't tested any other charge. The valence-band top is the perfect cell's highest level, moved by r²SCAN's step from its k-point to the true top, and the gap of 1.2 eV is DD-RSH-CAM's by our DFT code. DD-RSH-CAM's share of exact exchange falls from 100% at short range to 7% at long range, which is the inverse of the crystal's electronic permittivity, and is half way between at 0.4 Å.", "As the Fermi level rises through the gap, the defect's charge goes from +2 to +1, then −1. (+2/+1) lies 0.22 eV above the valence-band top and 0.96 eV below the conduction-band bottom. (+1/−1) lies 1.06 eV above the valence-band top and 0.11 eV below the conduction-band bottom. It takes more than one electron at once, but there the charge 0 lies 0.00 eV higher, so near that a negative U isn't shown.", "Counting from the valence-band top, the study from r²SCAN's energies, in HSE06's gap of 1.0 eV, has (+2/+1) at 0.14 eV; (+1/−1) at 0.93 eV. That puts (+2/+1) 0.89 eV and (+1/−1) 0.10 eV below HSE06's conduction-band bottom.", "At a charge of +2, with one unpaired electron and 75% of the atoms' spin on five As, it has 4 As at 2.56 to 2.58 Å, where Zn had 4 As at 2.45 Å. At a charge of +1, it has 4 As at 2.57 to 2.63 Å, where Zn had 4 As at 2.45 Å. At a charge of −1, it has 1 Zn at 2.45 Å and 2 As at 2.48 Å, where Zn had 4 As at 2.45 Å, and lies 0.8 Å off the site, and one As atom has moved 1.1 Å away from the defect's site.", "So near the valence-band top, and at so high a charge, (+2/+1) may not lie in the gap at all, given the error of the correction for the cell's size.", "The level (+1/−1) lies so near the conduction-band bottom that the charge −1 may not be stable.", "The remaining notes are on the crystal's structure and ground state.", "Only estimates put some other structures of this formula higher, so one may still be lower. They rest partly on a stored DFT result in our DFT code's r²SCAN+rVV10, shifted by a fit to the scale of our DFT code's r²SCAN, and partly on a structure that a learned potential relaxed, and DFT didn't.", "At its size, the gap in r²SCAN is typically 20 to 40% too narrow, by our tests, and can be under half the real one."]}, "run_times": {"this_property": ["Our DFT code, r²SCAN DFPT permittivity and Born charges with their ground state (8 atoms, 200 k-points, 4,320-point k-mesh for the field's response in a reduced basis): 23 min on 32 vCPUs (Intel Xeon).", "Our DFT code, RPA@r²SCAN dielectric matrix at one q-point with its ground state (8 atoms, 4 k-points, 752 empty bands, 150 eV screening cutoff): 27 s on 16 vCPUs (Intel Xeon).", "Our DFT code, DD-RSH-CAM single point (8 atoms, 75 k-points): 22 s on 16 vCPUs (AMD EPYC).", "Our DFT code, DD-RSH-CAM's screened stand-in single point with band energies (8 atoms, 75 k-points, bands at 2 k-points): 39 s on 16 vCPUs (AMD EPYC).", "Our DFT code, r²SCAN single point (8 atoms, 75 k-points): 9 s on 4 vCPUs (AMD EPYC).", "Our DFT code, HSE06 single point with band energies (8 atoms, 75 k-points, bands at 2 k-points): 41 s on 16 vCPUs (AMD EPYC).", "Our DFT code, r²SCAN single point with band energies (8 atoms, 5×5×5 k-mesh, bands at 4 k-points): 22 s on 4 vCPUs (AMD EPYC).", "Our DFT code, r²SCAN DFPT Γ-point phonons, permittivity and Born charges with their ground state (8 atoms, 200 k-points, 4,320-point k-mesh for the field's response in a reduced basis): 29 min on 32 vCPUs (Intel Xeon).", "pydefect, finite-size charge corrections, 30 runs: 2 to 3 s each on 4 vCPUs (AMD EPYC), summing to 66 s.", "Its runs, timed or not, include those on the perfect crystal, and the semilocal search for the defect's structures."]}}